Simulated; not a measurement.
{"formula": "Rb3Bi2ScS6", "space_group": "C2/m", "property": "spin–orbit splittings at the band edges", "method": {"name": "r²SCAN with spin–orbit coupling", "program": "dft", "known_error": "In our tests on 11 semiconductors with no atom heavier than tellurium, r²SCAN's split-off energies were typically 5% under the measured ones (in Carrier and Wei, arXiv:cond-mat/0403409), while its gaps are usually too narrow, and its spin splittings have had only one test against measurement (Sakano et al., arXiv:1205.3005)."}, "notes": ["The bands, and so the gap, were made self-consistent with spin–orbit coupling, with no atom moved.", "The crystal has an inversion, which with time reversal keeps every level twofold, so no band's spins are split.", "Coordinates of k are in the reciprocal axes of the conventional cell.", "The remaining notes are on the crystal's structure and ground state.", "Without spin–orbit coupling, the gap in r²SCAN+rVV10 of a compound of Pb, Bi or Po can be far wider than the real one, as it is in PbTe and Bi₂Te₃.", "With spin–orbit coupling a gap in r²SCAN+rVV10 is usually too narrow, so it needn't be nearer the real one than the gap without."], "values": {"r²SCAN_gap_without_the_coupling_eV": 2.23, "r²SCAN_gap_with_the_coupling_eV": 1.69, "valence_top_at": "zone-boundary point k = (0, 1, 0.5)", "conduction_bottom_at": "zone-boundary point k = (0, 0, 0.5)", "valence_spin_splitting_meV": 0, "valence_spin_splitting_coefficient_α_eV_Å": 0, "conduction_spin_splitting_meV": 0, "conduction_spin_splitting_coefficient_α_eV_Å": 0}, "structure": {"cell": {"a": 7.015, "b": 12.144, "c": 7.932, "beta": 107.16}, "sites": [["Rb", "2a", 0, 0, 0], ["Rb", "4g", 0, 0.3275, 0], ["Bi", "4h", 0, 0.1661, 0.5], ["Sc", "2d", 0, 0.5, 0.5], ["S", "4i", 0.253, 0, 0.6967], ["S", "8j", 0.2211, 0.3436, 0.6942]], "relaxed_in": "r²SCAN+rVV10", "starting_structure": "a calculated one from the Alexandria database"}, "ground_state": {"method": "r²SCAN+rVV10", "program": "dft", "energy_above_hull_meV_per_atom": 4, "magnetic_order": "none"}, "notes_on_the_results": {"notes": ["Without the coupling, the conduction edge at the zone-boundary point k = (0, 0, 0.5) has three levels within 832 meV. With it, the second pair of levels there lies 1.09 eV higher than the first, and the third 1.39 eV higher. The closest fit to one threefold level has a split-off energy of 963 meV. That doesn't count as a value, since levels so far apart may be unrelated, and fit by chance.", "Without the coupling, the valence edge isn't a threefold level that lies clear of the other bands, so it gets no split-off energy."]}, "run_times": {"this_property": ["r²SCAN single point, 2 runs (12 atoms): 12 s (30 k-points) and 25 s (135 k-points) on 4 vCPUs (Intel Xeon).", "r²SCAN single point with band energies (12 atoms, 30 k-points, bands at 77 k-points): 12 s on 16 vCPUs (Intel Xeon).", "r²SCAN single point with band energies, 2 runs (12 atoms, 30 k-points): 13 s (bands at 10 k-points) and 23 s (bands at 46 k-points) on 4 vCPUs (Intel Xeon).", "r²SCAN+SOC single point with band energies (12 atoms, 30 k-points, with a search for the band edges over many further k-points): 13 s on 16 vCPUs (Intel Xeon).", "Together these used 12 vCPU-minutes."]}}